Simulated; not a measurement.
{"material": "Sb₂Te₂Se on PtSTe", "family": "stacked monolayers of unlike semiconductors", "design": {"first": "PtSTe", "second": "Sb2Te2Se"}, "what": "The band offsets of one monolayer on another. The barrier for an electron is the second sheet's conduction edge less the first's, and for a hole the first's valence edge less the second's. Where a sheet's two faces are of different elements, the one named last faces the other sheet. A polar sheet's free structure may be given either way up. No sheet's stability was tested. Structures are Cartesian, in Å.", "method": "Each free sheet is relaxed in r²SCAN+rVV10 within its structure type, after a rough relaxation in PBEsol. Its band edges against the vacuum are HSE06's, with r²SCAN's shift by spin–orbit coupling. A slightly strained common cell, relaxed in r²SCAN+rVV10, adds the dipole that joining makes. It stands for a twisted or incommensurate stack, on which the spacing and binding depend. The sheets' mixing of states and screening of each other are left out, as are excitons, and an alloy is one ordered cell. All is in VASP, without spin polarisation.", "check_against_measurements": {"summary": "No barrier for electrons was scored against a measurement in this family. Five between dichalcogenides of Mo, W or Pt were missed by 0.07 eV on average (Baranowski 2017, Li 2021, Catanzaro 2023, Zhao 2024, Zhang 2025). The one that was found for another sheet, from MoS₂ into BN, is converted from two measurements for holes that disagree (Xing 2020, Huberich 2026), and the calculation is 1.3 eV under their mean. The barrier for holes failed its check, mostly through doubtful measurements that it missed by up to 2.8 eV, as from WSe₂ into SnS₂ (Zribi 2019). It was 0.4 to 0.5 eV too small into BN from three dichalcogenides (Ulstrup 2019, Sushko 2020, Magorrian 2022), and 0.4 too large from MoSe₂ into PbI₂ (Xiao 2020). From WS₂ into GaS it is 0.97 eV, against 0.58 for stoichiometric GaS and 0.92 for a sulphur-poor film (Lu 2021). The least change below is a guess from those misses. No binding energy was checked.", "properties": {"barrier for electrons": {"bar": "unchecked", "least_change_taken_as_resolved": "0.6 eV"}}, "failed": {"barrier for holes": "an error in a change of 1.12 eV, against a bar of 0.35 and 1.07 for predicting no change, mostly through three doubtful measurements among nine"}}, "caution": "Some of these results are doubtful; see the notes after them.", "first": {"name": "PtSTe", "formula": "PtTeS", "structure_type": "octahedra, like CdI₂", "edges_against_the_facing_vacuum_eV": {"r2SCAN": {"valence": -4.989, "conduction": -3.911}, "HSE06": {"valence": -5.158, "conduction": -3.717}, "HSE06_with_spin_orbit_shift": {"valence": -4.976, "conduction": -3.746}}, "edges_in_this_cell's_zone": ["Γ", "K"], "gap_eV": 1.23, "least_direct_gap_eV": 1.786, "vacuum_rise_from_far_to_facing_side_eV": -1.621, "before_relaxing": {"symbols": ["S", "Pt", "Te"], "cell": [[3.4463, 0.0, 0.0], [-1.72315, 2.984583, 0.0], [0.0, 0.0, 17.243592]], "positions": [[-0.0, 1.989722, 7.0], [0.0, 0.0, 8.359818], [1.72315, 0.994861, 10.243592]]}, "relaxed": {"symbols": ["S", "Pt", "Te"], "cell": [[3.755893, 0.0, 0.0], [-1.877947, 3.252699, 0.0], [0.0, 0.0, 16.6527]], "positions": [[-0.0, 2.168466, 7.0], [-0.0, 0.0, 8.208981], [1.877947, 1.084233, 9.6527]]}}, "second": {"name": "Sb2Te2Se", "formula": "Sb2Te2Se", "structure_type": "five planes, like Bi₂Te₃", "edges_against_the_facing_vacuum_eV": {"r2SCAN": {"valence": -5.104, "conduction": -4.239}, "HSE06": {"valence": -5.261, "conduction": -4.224}, "HSE06_with_spin_orbit_shift": {"valence": -5.204, "conduction": -4.442}}, "edges_in_this_cell's_zone": ["0.13 Å⁻¹ from Γ", "Γ"], "gap_eV": 0.762, "least_direct_gap_eV": 0.949, "vacuum_rise_from_far_to_facing_side_eV": 0.0, "before_relaxing": {"symbols": ["Te", "Sb", "Se", "Sb", "Te"], "cell": [[4.245, 0.0, 0.0], [-2.1225, 3.676278, 0.0], [0.0, 0.0, 18.845763]], "positions": [[0.0, 0.0, 7.0], [0.0, 2.450852, 8.415], [2.1225, 1.225426, 9.422881], [0.0, 0.0, 10.430763], [0.0, 2.450852, 11.845763]]}, "relaxed": {"symbols": ["Te", "Sb", "Se", "Sb", "Te"], "cell": [[4.186684, 0.0, 0.0], [-2.093342, 3.625775, 0.0], [0.0, 0.0, 21.052656]], "positions": [[0.0, 0.0, 7.0], [0.0, 2.417183, 8.733736], [2.093342, 1.208592, 10.526328], [-0.0, 0.0, 12.31892], [0.0, 2.417183, 14.052656]]}}, "alignment": "type II, with electrons in Sb₂Te₂Se and holes in PtSTe, 0.62 eV apart", "barriers_from_first_into_second_eV": {"electron": -0.608, "hole": 0.139}, "stack": {"principal_strains": [[-0.0172, -0.0172], [0.0181, 0.0181]], "spacing_A": 3.777, "rigid_binding_meV_per_A2": 15.25, "rise_of_second_sheet_by_the_dipole_eV": 0.089, "before_relaxing": {"symbols": ["S", "Pt", "Te", "S", "Pt", "Te", "S", "Pt", "Te", "S", "Pt", "Te", "Te", "Sb", "Se", "Sb", "Te", "Te", "Sb", "Se", "Sb", "Te", "Te", "Sb", "Se", "Sb", "Te"], "cell": [[7.382814, 0.0, 0.0], [-3.691408, 6.393705, 0.0], [0.0, 0.0, 27.287356]], "positions": [[0.0, 2.131235, 7.0], [0.0, 0.0, 8.208981], [1.845704, 1.065618, 9.6527], [-1.845704, 5.328088, 7.0], [-1.845704, 3.196853, 8.208981], [0.0, 4.26247, 9.6527], [3.691407, 2.131235, 7.0], [3.691407, 0.0, 8.208981], [5.537111, 1.065618, 9.6527], [1.845704, 5.328088, 7.0], [1.845703, 3.196853, 8.208981], [3.691408, 4.26247, 9.6527], [4.001407, 2.301235, 20.287356], [2.770938, 0.17, 18.55362], [1.540469, 2.301235, 16.761028], [4.001407, 2.301235, 14.968436], [2.770938, 0.17, 13.2347], [0.31, 4.43247, 20.287356], [-0.920469, 2.301235, 18.55362], [-2.150939, 4.43247, 16.761028], [0.31, 4.43247, 14.968436], [-0.920469, 2.301235, 13.2347], [0.31, 0.17, 20.287356], [2.770938, 4.43247, 18.55362], [5.231876, 0.17, 16.761028], [0.31, 0.17, 14.968436], [2.770938, 4.43247, 13.2347]]}, "relaxed": {"symbols": ["S", "Pt", "Te", "S", "Pt", "Te", "S", "Pt", "Te", "S", "Pt", "Te", "Te", "Sb", "Se", "Sb", "Te", "Te", "Sb", "Se", "Sb", "Te", "Te", "Sb", "Se", "Sb", "Te"], "cell": [[7.382814, 0.0, 0.0], [-3.691408, 6.393705, 0.0], [0.0, 0.0, 27.466477]], "positions": [[0.006792, 2.129437, 7.0], [-0.002273, 0.000847, 8.238432], [1.837676, 1.074125, 9.727278], [-1.847343, 5.324919, 7.000884], [-1.838508, 3.191768, 8.240321], [0.001919, 4.265166, 9.739682], [3.692435, 2.131513, 7.001168], [3.685862, 0.000218, 8.243355], [5.529875, 1.057113, 9.732135], [1.841591, 5.331767, 7.000516], [1.846174, 3.201264, 8.240278], [3.704988, 4.259671, 9.719572], [4.001619, 2.302276, 20.465302], [2.769503, 0.170335, 18.761329], [1.546926, 2.289618, 16.984915], [4.002726, 2.297857, 15.226089], [2.787145, 0.154571, 13.505557], [0.31011, 4.431695, 20.466477], [-0.921203, 2.302209, 18.763383], [-2.163346, 4.433861, 16.98552], [0.310419, 4.433486, 15.21745], [-0.912396, 2.315829, 13.49994], [0.308947, 0.169735, 20.462135], [2.773291, 4.431857, 18.761254], [5.235993, 0.180251, 16.984637], [0.309208, 0.172174, 15.229669], [2.74594, 4.433493, 13.515395]]}}, "notes_on_the_results": {"warnings": ["One barrier is too near zero for this method to settle the type of alignment."]}, "run_times": ["r²SCAN+rVV10 relaxation of a free sheet in VASP, on 8×8 k-points, 2 runs (3 to 5 atoms): 341 to 935 s each on 16 vCPUs (AMD EPYC, Intel Xeon).", "r²SCAN and HSE06 bands of a free sheet in VASP, on 12×12 k-points, 2 runs (3 to 5 atoms): 122 to 254 s each on 16 vCPUs (AMD EPYC).", "r²SCAN bands of a free sheet with spin–orbit coupling in VASP, on 24×24 k-points, 2 runs (3 to 5 atoms): 206 to 372 s each on 16 vCPUs (AMD EPYC, Intel Xeon).", "r²SCAN+rVV10 search for the stack's spacing in VASP, on 3×3 k-points (27 atoms): 1,457 s on 16 vCPUs (Intel Xeon).", "r²SCAN+rVV10 relaxation of the stack in VASP, on 3×3 k-points (27 atoms): 943 s on 16 vCPUs (Intel Xeon).", "r²SCAN+rVV10 energy and dipole of the stack in VASP, on 3×3 k-points (27 atoms): 266 s on 16 vCPUs (AMD EPYC).", "r²SCAN+rVV10 energy and dipole of the stack's lower sheet in VASP, on 3×3 k-points (12 atoms): 138 s on 16 vCPUs (Intel Xeon).", "r²SCAN+rVV10 energy and dipole of the stack's upper sheet in VASP, on 3×3 k-points (15 atoms): 183 s on 16 vCPUs (AMD EPYC)."]}